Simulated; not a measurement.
{"formula": "NiScTeO6", "space_group": "P4_2nm", "property": "lattice thermal conductivity", "of": {"temperature_K": 600}, "method": {"name": "the phonons' Boltzmann equation with three-phonon, four-phonon and isotope scattering but none by spins, and wave-like tunnelling between branches, on forces from r²SCAN+U", "program": "The DFT code, phono3py 4.13 and FourPhonon 1.3, with our own scripts for the force constants", "known_error": "Our test against measurement left out runs that failed such a check."}, "notes": ["The crystal is taken as perfectly ordered, and any mixing of its elements on one kind of site, as in a solid solution, would usually lower the conductivity, and greatly if their masses differ widely.", "An element's sites are numbered in the order in which the structure lists them.", "Wavevectors q are in the reciprocal axes of the conventional cell.", "The values leave out spin–orbit coupling.", "The remaining notes are on the crystal's structure and ground state.", "In our tests on oxides, the gap in r²SCAN with a U missed measured ones by 0.5 eV on average, and was about as often too wide as too narrow.", "r²SCAN+U can choose the wrong magnetic order, or give one to a crystal that really has none."], "caution": "Some of these results are doubtful; see the notes after them.", "values": {"conductivity_W_per_m_K": null}, "structure": {"cell": {"a": 4.691, "c": 9.043}, "sites": [["Ni", "2a", 0, 0, 0], ["Sc", "2a", 0, 0, 0.3303], ["Te", "2a", 0, 0, 0.6648], ["O", "4c", 0.1815, 0.1815, 0.8337], ["O", "4c", 0.1949, 0.1949, 0.5119], ["O", "4c", 0.2046, 0.2046, 0.1621]], "relaxed_in": "r²SCAN+U (U = 2.4 eV on Ni)", "starting_structure": "a calculated one from the Alexandria database"}, "ground_state": {"method": "r²SCAN+U", "program": "dft", "energy_above_hull_meV_per_atom": 93, "magnetic_order": "antiferromagnetic"}, "notes_on_the_results": {"notes": ["The conductivity isn't settled, since the fitted force constants miss the cubic forces by 31.7%, where the limit is 25%. That is a failure of the fit, which in a magnet or a metal can come of the electrons changing their state as the atoms move.", "The solution itself came to 2.37 W/(m K), as a mean over directions. That and the figures below may be far off, and count as no values. The force constants were fitted to the forces in 40 randomly displaced supercells, without the long-range forces of Born charges, which couldn't be calculated.", "By direction, the solution came to 2.36 W/(m K) in the plane of a and b, and 2.38 along c.", "The forces are those of the antiferromagnetic state that was calculated, at 0 K. Its spins or orbitals then have less symmetry than the crystal, so the fit averages the force constants over their domains, and misses the harmonic forces by 4.5%. Heat that the spins carry is left out, and so is their scattering of phonons. That scattering would lower the lattice's part, above all where the spins are disordered. In our test at 300 K, MnF₂, MnO and MnTe, and NiO and Fe₂O₃ with a U, came out at 0.7 to 1.4 times their measured conductivities, but Cr₂O₃ at 3.4 times.", "The heat capacity is 3.45 MJ/(m³ K). In displacements as large as classical thermal motion's, the cubic forces are 23% of the harmonic ones. The strongest bonds set that figure, which says little of a loosely held atom. Over all the modes, most of which carry little heat, the phonons' widths are on average 5.5% of their frequencies. Four-phonon collisions make 12% of the scattering of those that carry the heat.", "Half of the heat is carried by phonons below 95 cm⁻¹, and nine tenths below 287, in a spectrum that reaches 758. Half is carried by free paths of over 3.1 nm, in modes that hold 1.9% of the heat capacity. Half is carried by phonons that are faster than 3.2 km/s, and half by those that live longer than 0.92 ps. These medians follow whichever modes still carry the heat, so more scattering can raise them.", "By frequency, in steps of 50 cm⁻¹ from zero, the shares of the heat are 21, 32, 20, 7, 5, 5, 4 and 2%, with 3% above 400. By branch, counted from the lowest at each wavevector, the first 6 carry 16, 17, 24, 6, 8 and 3%, and the other 48 together 26%.", "These are the 8 modes with the largest shares of the heat on this mesh of 405 wavevectors, each with its number of equivalent wavevectors, its frequency, speed and lifetime, and their joint share: branch 3 at q = (1/9, 0, 0), ×4, 49 cm⁻¹, 6.1 km/s, 10 ps, 9.2%; branch 3 at q = (0, 0, 1/5), ×2, 60 cm⁻¹, 8.0 km/s, 7.1 ps, 4.9%; branch 1 at q = (1/9, 0, 1/5), ×8, 41 cm⁻¹, 3.7 km/s, 6.9 ps, 3.8%; branch 2 at q = (1/9, 1/9, 0), ×4, 27 cm⁻¹, 2.7 km/s, 24 ps, 3.5%; branch 2 at q = (1/9, 1/9, 1/5), ×8, 56 cm⁻¹, 5.2 km/s, 2.0 ps, 2.0%; branch 2 at q = (2/9, 1/9, 0), ×8, 59 cm⁻¹, 5.2 km/s, 2.1 ps, 1.8%; branch 5 at q = (1/9, 0, 2/5), ×8, 122 cm⁻¹, 6.3 km/s, 1.3 ps, 1.6%; branch 1 at q = (2/9, 1/9, 1/5), ×16, 57 cm⁻¹, 4.2 km/s, 1.3 ps, 1.5%. The modes nearest Γ also stand for the longer waves that the mesh misses, so their shares, and those of the lowest frequencies, depend on the mesh.", "It would be 11% higher without four-phonon scattering, the same with one isotope of each element, and 3% lower by relaxation times, which treat every collision as resisting the flow. Tunnelling between modes gives 30% of it, or 0.71 W/(m K), which is left out of the shares of the heat above. Our own correction for the longest sound waves, which phono3py's mesh samples poorly, gives 8% of the conductivity. In grains of 100 nm, whose walls scatter every phonon, it is 2.17 W/(m K), or 92% as much. That includes 0.71 W/(m K) of tunnelling, which was calculated again with the walls' scattering added to the modes' widths. Of the heat in those grains, tunnelling aside, half is carried below 107 cm⁻¹ and nine tenths below 301, and the lowest three branches carry 53%. With tunnelling, the conductivity within such a grain is 2.14 W/(m K) along a, 2.14 along b and 2.22 along c. Tunnelling isn't calculated again for the mean values without four-phonon scattering and with one isotope of each element, but is held at 0.71 W/(m K).", "By the fitted force constants, the lowest optical mode at Γ is 96 cm⁻¹, moving the atoms mostly perpendicular to c, with 45% of its kinetic energy on Te, 28% on O (13% on O1) and 25% on Sc; and the lowest mode of the waves that double the cell, at Z, is 33 cm⁻¹, moving the atoms mostly perpendicular to c, with 39% of its kinetic energy on Te, 33% on O (15% on O1 and 10% on O3), 15% on Ni and 13% on Sc. Under 40 cm⁻¹ the fit can be off by tens of cm⁻¹, and can hide a weak instability. A mode can be low because its atoms are heavy, so these shares needn't show which atom is held most loosely.", "At 600 K its phonons are strongly damped. Heat then also shifts their frequencies, which is left out, and can change the value by a third or more.", "A separate calculation of its harmonic spectrum, by frozen waves, found no imaginary mode at its own wavevectors.", "The remaining notes are on the crystal's structure and ground state.", "In its magnetic order, a distortion strains the crystal by up to 0.9% and shifts atoms by up to 0.05 Å, which is averaged out in the structure that is given.", "The ground state's band edges weren't searched for again with spin–orbit coupling, so its gap with that may be too wide."]}, "run_times": {"this_property": ["Drawing of randomly displaced supercells: 3 s on 4 vCPUs (Intel Xeon).", "r²SCAN+U single point, 44 runs (spin-polarised): from 3.2 min (108 atoms, 18 k-points) to 22 min (180 atoms, 32 k-points) on 16 vCPUs, summing to 5.9 h.", "PBEsol+U single point, 2 runs (36 atoms, 24 k-points, spin-polarised): 28 to 30 s each on 4 vCPUs (AMD EPYC).", "PBEsol+U single point (36 atoms, 224 k-points, spin-polarised): 1.9 min on 16 vCPUs (AMD EPYC).", "PBEsol+U search for the lowest filling of the orbitals (36 atoms, 12 k-points, spin-polarised, light settings): 15 min on 4 vCPUs (Intel Xeon).", "PBEsol+U relaxation (36 atoms, 96 k-points, spin-polarised, 11 steps): 2.0 min on 16 vCPUs (AMD EPYC).", "PBEsol+U single point with band energies (36 atoms, 224 k-points, bands at 175 k-points, spin-polarised): 2.9 min on 16 vCPUs (AMD EPYC).", "phono3py and FourPhonon, phonon Boltzmann transport with three-phonon scattering and randomly sampled four-phonon processes, after a fit of force constants to given forces (18 atoms, 405 three-phonon q-points): 3.6 min on 16 vCPUs (AMD EPYC).", "Together these used 98 vCPU-hours."]}}